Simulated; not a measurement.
{"formula": "YMnPd6", "space_group": "P4/mmm", "property": "magnetic moments under pressure", "method": {"name": "r²SCAN, from cells of slightly less and more volume with the shape and atoms relaxed, at 0 K", "program": "dft", "known_error": "In our tests of r²SCAN on three strongly magnetic metals, the net moment's fall with pressure was within 12% of the measured one in two of them, but three times too small in YFe₂, and in 29 crystals whose d ln m/d ln V was 1 or more, another meta-GGA found no magnetic order in half, and typically differed by a factor of two in the rest."}, "notes": ["The remaining notes are on the crystal's structure and ground state.", "r²SCAN can give a metal moments that are too large, or that the real one lacks, and can choose the wrong order."], "values": {"log_moment_slope_with_log_volume": 0.16, "hydrostatic_bulk_modulus_GPa": 146}, "structure": {"cell": {"a": 4.023, "c": 7.936}, "sites": [["Y", "1a", 0, 0, 0], ["Mn", "1b", 0, 0, 0.5], ["Pd", "1c", 0.5, 0.5, 0], ["Pd", "1d", 0.5, 0.5, 0.5], ["Pd", "4i", 0, 0.5, 0.2636]], "relaxed_in": "r²SCAN", "starting_structure": "a calculated one from the Alexandria database"}, "ground_state": {"method": "r²SCAN", "program": "dft", "energy_above_hull_meV_per_atom": 23, "magnetic_order": "antiferromagnetic"}, "notes_on_the_results": {"notes": ["With 2% less and more volume (steps of 0.02 in ln V), and the shape and atoms relaxed, in the same magnetic order, the pressure changes by +3.07 and −2.77 GPa, which is a bulk modulus of 146 GPa. Each 1% of volume changes a by 0.34% and c by 0.31%.", "The integral of the spin density's size, which is 0.64 μB per atom, changes by −0.34% when squeezed and by +0.30% when stretched, so d ln m/d ln V is 0.16."]}, "run_times": {"this_property": ["r²SCAN relaxation in a fixed cell, 5 runs (16 atoms, 324 k-points, spin-polarised): from 29 s (1 step) to 47 s (3 steps) on 16 vCPUs (AMD EPYC), summing to 3.0 min."]}}